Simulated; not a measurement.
{"formula": "TaCo4Al5", "space_group": "P4/mmm", "property": "electric field gradients and quadrupole couplings", "method": {"name": "r²SCAN", "program": "dft", "known_error": "In our tests on 74 crystals, none a known magnet or with a U, 83 quadrupole couplings lay typically 10% from the measured ones, but small ones can be far off, and in four salts with nearly degenerate d orbitals Fe's Mössbauer splittings were mostly 1.6 to 3 times too large."}, "notes": ["The gradients are for atoms at rest. Vzz is the tensor's principal value of largest size. A coupling is the size of eQVzz/h, for the isotope's tabulated quadrupole moment Q (Stone, IAEA, INDC(NDS)-0833, 2021). A site's number counts its element's sites in the structure's order.", "Spin–orbit coupling is left out, which can move the gradients at and beside Ta. In our tests it moved some heavy elements' by next to nothing, and Bi's in Bi₂Se₃ by over half.", "The gradients are those of the magnetic state, whose order, uneven filling of the orbitals or slight distortion can give a site a gradient or an asymmetry that the structure's symmetry forbids. Where it makes a site's atoms differ, the largest is given. An NQR line leaves out the hyperfine field of that order, which would split it.", "The remaining notes are on the crystal's structure and ground state.", "r²SCAN puts the magnetic metals Cr, Fe and Co too low in energy beside many of their compounds, so one that has been made can seem unstable, most of all where that element is among its competing phases.", "r²SCAN can give a metal moments that are too large, or that the real one lacks, and can choose the wrong order."], "caution": "Some of these results are doubtful; see the notes after them.", "values": {"sites": {"Ta": {"Vzz_1e21_V_per_m2": 16.8, "asymmetry": 0.04, "isotope": "181Ta", "quadrupole_coupling_size_MHz": 1285, "highest_NQR_line_MHz": 275}, "Co1": {"Vzz_1e21_V_per_m2": 1.74, "asymmetry": 0.35, "isotope": "59Co", "quadrupole_coupling_size_MHz": 17.7, "highest_NQR_line_MHz": 3.75}, "Co2": {"Vzz_1e21_V_per_m2": -0.46, "asymmetry": 0.37, "isotope": "59Co", "quadrupole_coupling_size_MHz": 4.69, "highest_NQR_line_MHz": 0.992}, "Al1": {"Vzz_1e21_V_per_m2": 0.14, "asymmetry": 0.21, "Vzz_axis": "at right angles to c", "isotope": "27Al", "quadrupole_coupling_size_MHz": 0.514, "highest_NQR_line_MHz": 0.153}, "Al2": {"Vzz_1e21_V_per_m2": -1.07, "asymmetry": 0.04, "Vzz_axis": "along c", "isotope": "27Al", "quadrupole_coupling_size_MHz": 3.79, "highest_NQR_line_MHz": 1.14}, "Al3": {"Vzz_1e21_V_per_m2": 0.16, "asymmetry": 0.15, "Vzz_axis": "at right angles to c", "isotope": "27Al", "quadrupole_coupling_size_MHz": 0.579, "highest_NQR_line_MHz": 0.173}}}, "structure": {"cell": {"a": 2.838, "c": 15.374}, "sites": [["Ta", "1a", 0, 0, 0], ["Co", "2g", 0, 0, 0.2228], ["Co", "2g", 0, 0, 0.4079], ["Al", "1d", 0.5, 0.5, 0.5], ["Al", "2h", 0.5, 0.5, 0.1325], ["Al", "2h", 0.5, 0.5, 0.3158]], "relaxed_in": "r²SCAN", "starting_structure": "a calculated one from the Alexandria database"}, "ground_state": {"method": "r²SCAN", "program": "dft", "energy_above_hull_meV_per_atom": 21, "magnetic_order": "antiferromagnetic"}, "notes_on_the_results": {"notes": ["By Löwdin's projections, Al1's p orbital along the axis of Vzz holds 0.79 electrons, and the two across it 0.81 each on average; Al2's p orbital along the axis of Vzz holds 0.85 electrons, and the two across it 0.77 each on average; Al3's p orbital along the axis of Vzz holds 0.79 electrons, and the two across it 0.81 each on average. These counts move charge from anions to cations, so they compare only between sites with like neighbours, and to about 0.03 electron. In our tests an imbalance of under 0.2 electron followed the gradient poorly.", "At Ta, Co1 and Co2, a coarser mesh of k-points may change the gradient by up to a quarter, or by 0.04 × 10²¹ V/m² where it is small.", "The remaining notes are on the crystal's structure and ground state.", "In its magnetic order, a distortion strains the crystal by up to 0.7%, which is averaged out in the structure that is given."]}, "run_times": {"this_property": ["r²SCAN single point with electric field gradients, 2 runs (20 atoms, spin-polarised): 62 s (360 k-points) and 78 s (880 k-points) on 16 vCPUs (AMD EPYC).", "r²SCAN single point (20 atoms, 392 k-points, spin-polarised): 80 s on 16 vCPUs (AMD EPYC).", "Together these used 59 vCPU-minutes."]}}